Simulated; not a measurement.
{"formula": "KTlV2O6", "space_group": "C2/c", "property": "orbital make-up of the electronic states", "method": {"name": "r²SCAN, with Löwdin's projections of the states", "program": "our DFT code", "known_error": "In our tests on 61 crystals, our DFT code and VASP agreed within 0.05 eV on a centre and 1 point on a share nine times in ten, but another choice of orbitals often changes a share by 10 to 60% of itself, and typically moves a centre by 0.1 eV, or by 0.3 for an early metal's d and 0.7 for a metal's p."}, "notes": ["Our DFT code projects the states on free atoms' orbitals, made orthogonal by Löwdin's method, and our own script averages over energy, so counts and shares are approximate.", "A shell's centre is the mean energy of the middle 80% of its filled states, over all its element's atoms, and its marks are the means around their 10% and 90% points. Its count includes its share of the bonds, so a formally empty shell has one too.", "What a shell has below the lowest energy that is counted, as in the 2s bands of N, O and F, is left out, so its count can be short.", "Energies are from the valence-band top, and states are counted down to −12 eV, or −17 for K 3p and Tl 6s. A shell may have gaps between its marks, so its centre is a mean and needn't be a level. Weight in a distant band can pull a mark far out, and the centre too.", "The shares of the highest filled and the lowest empty state are means over any states that are degenerate with them. Those within 0.3 eV can differ, since a flatter band nearby can outweigh that state.", "The rest of the states lies in shells that aren't named, such as most elements' outer s, or in no orbital, as between the atoms. Most metals' empty p shells aren't projected on, so their neighbours' counts and shares take in part of that weight.", "These states are calculated without spin–orbit coupling, which would split Tl 6p.", "The remaining notes are on the crystal's structure and ground state.", "In a chromate or an alkali metal's vanadate, the gap in r²SCAN can be too wide, as four were by 15 to 23% in our tests."], "structure": {"cell": {"a": 11.062, "b": 11.318, "c": 5.627, "beta": 96.65}, "sites": [["K", "4e", 0, 0.1866, 0.25], ["Tl", "4e", 0, 0.6031, 0.25], ["V", "8f", 0.2121, 0.0835, 0.7701], ["O", "8f", 0.1369, 0.2048, 0.6953], ["O", "8f", 0.1404, 0.3905, 0.2068], ["O", "8f", 0.1677, 0.0277, 0.0473]], "relaxed_in": "r²SCAN", "starting_structure": "a calculated one from the Alexandria database"}, "values": {"filled_shells": {"K 3p": {"electrons_per_atom": 6.0, "centre_eV": -11.64, "lower_mark_eV": -11.7, "upper_mark_eV": -11.6}, "Tl 6s": {"electrons_per_atom": 1.8, "centre_eV": -2.39, "lower_mark_eV": -4.8, "upper_mark_eV": -0.2}, "Tl 6p": {"electrons_per_atom": 0.5, "centre_eV": -3.04, "lower_mark_eV": -4.5, "upper_mark_eV": -1.4}, "V 3d": {"electrons_per_atom": 3.0, "centre_eV": -3.44, "lower_mark_eV": -4.6, "upper_mark_eV": -1.9}, "O 2p": {"electrons_per_atom": 4.8, "centre_eV": -2.48, "lower_mark_eV": -4.3, "upper_mark_eV": -0.9}}, "shares_within_0.3_eV_of_the_valence_band_top_percent": {"O 2p": 56, "Tl 6s": 32, "V 3d": 7, "the rest": 4}, "shares_within_0.3_eV_of_the_conduction_band_bottom_percent": {"V 3d": 73, "O 2p": 21, "Tl 6p": 2, "the rest": 4}, "shares_of_the_highest_filled_state_percent": {"O 2p": 55, "Tl 6s": 35, "V 3d": 5, "Tl 6p": 1, "the rest": 4}, "shares_of_the_lowest_empty_state_percent": {"V 3d": 76, "O 2p": 16, "Tl 6p": 4, "the rest": 4}}, "ground_state": {"method": "r²SCAN", "program": "our DFT code", "energy_above_hull_meV_per_atom": 14, "magnetic_order": "none"}, "notes_on_the_results": {"notes": ["The highest energy at which K 3p holds most of the states is −11.55 eV, and the next band begins 2.15 eV above that."]}, "run_times": {"this_property": ["Our DFT code, r²SCAN single point with density of states (20 atoms, 80 k-points, 490-point k-mesh for the density of states): 66 s on 16 vCPUs (Intel Xeon)."]}}